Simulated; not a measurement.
{"formula": "DyTm5N6", "space_group": "C2/m", "property": "refractive index and optical absorption", "method": {"name": "r²SCAN by independent particles, moved to HSE06's gap, without excitons, local fields, phonons or spin–orbit coupling", "program": "our DFT code", "known_error": "We have no test with 4f electrons held in the core, and in our tests on 54 other crystals with direct gaps over 1.2 eV, it missed the refractive index measured below the gap by 3% on average."}, "notes": ["The 4f electrons of Dy and Tm are held in the core, so every transition from or to them is missing, and the real crystal can absorb light below these onsets.", "The onsets share the error of HSE06's gap. In our tests on six semiconductors with 4f electrons in the core, HSE06's gap was narrower than the measured one, mostly an edge of absorption, by 0.35 eV on average and by up to 0.6.", "Coordinates of k are in the reciprocal axes of the conventional cell.", "The remaining notes are on the crystal's structure and ground state.", "Dy and Tm are calculated as trivalent, with their 4f electrons held in the core, so those moments and levels are left out. Their PAW files are pslibrary's, regenerated with an added f projector that was set by agreement with VASP.", "Tm's empty 4f level may really lie below the conduction band, and narrow the gap."], "caution": "The crystal's structure or ground state is in some doubt; see the notes after the results.", "structure": {"cell": {"a": 5.88, "b": 10.184, "c": 5.879, "beta": 109.47}, "sites": [["Dy", "2a", 0, 0, 0], ["Tm", "2d", 0, 0.5, 0.5], ["Tm", "4g", 0, 0.3334, 0], ["Tm", "4h", 0, 0.167, 0.5], ["N", "4i", 0.2523, 0, 0.7484], ["N", "8j", 0.2481, 0.3319, 0.7485]], "relaxed_in": "r²SCAN", "starting_structure": "a calculated one from the Alexandria database"}, "values": {"refractive_index_at_long_wavelengths": 2.94, "electronic_permittivity": 8.63, "refractive_index_at_589_nm": 3.04, "refractive_index_at_589_nm_by_polarisation": {"nearly perpendicular to the ab plane": 3.04, "at 9° from a": 3.04, "along b": 3.05}, "birefringence_at_long_wavelengths": 0.001, "birefringence_at_589_nm": 0.015, "abbe_number": null, "onset_of_direct_absorption_at_1_per_μm_eV": 1.5, "onset_above_band_gap_eV": 0.53, "onset_of_direct_absorption_at_10_per_μm_eV": 1.59, "direct_absorption_at_589_nm_per_μm": 19, "efficiency_of_an_ideal_solar_cell_0.5_μm_thick_by_direct_absorption_percent": 17.8}, "ground_state": {"method": "r²SCAN", "program": "our DFT code", "energy_above_hull_meV_per_atom": 5, "magnetic_order_without_4f_moments": "none"}, "notes_on_the_results": {"notes": ["Every transition is moved up by 0.56 eV, which makes the least direct gap 1.50 eV, as in HSE06. The band gap in HSE06 is 0.97 eV, and without phonons nothing is absorbed between the two.", "The transition across r²SCAN's least direct gap, at the zone-boundary point k = (0.5, 0.5, −0.5), is allowed: its Kane energy 2|p|²/m is 3.79 eV, as a mean over polarisations. That is summed over the 2 transitions within about 0.03 eV of the lowest.", "Up to 9 eV, the mean ε₂, smoothed by 0.1 eV, has a peak of 5.5 at 2.0 eV.", "Light of 589 nm lies above the direct gap, so the index there is the real part of a complex one, which we haven't tested and which can change fast with the wavelength. The mean index doesn't rise from 656 nm to 486, where it is 3.22 and 2.81, so it has no Abbe number.", "Sunlight (AM1.5G) offers 49.7 mA/cm² above the band gap of 0.97 eV, of which a film 500 nm thick on a mirror, with no reflection at its front, absorbs 28.8 by direct transitions. With only the radiative loss of a perfect absorber with that gap, a film's efficiency would be 17.8%. With so indirect a gap a real film also absorbs with a phonon's help, as silicon does, and could be far more efficient.", "The remaining notes are on the crystal's structure and ground state.", "In r²SCAN, a gap as narrow as this crystal's is often half the real one, or less."]}, "run_times": {"this_property": ["Our DFT code, HSE06 single point with band energies (12 atoms, 100 k-points, bands at 5 k-points): 6.0 min on 16 vCPUs (Intel Xeon).", "Our DFT code, r²SCAN single point with independent-particle optics (12 atoms, 6×6×6 k-mesh, 115 bands, k·p interpolation between the k-points): 2.5 min on 4 vCPUs (Intel Xeon).", "Our DFT code, r²SCAN single point with independent-particle optics (12 atoms, 6×6×6 k-mesh, 1 k-point for the optics, 46 empty bands): 40 s on 4 vCPUs (Intel Xeon).", "Together these used 1.8 vCPU-hours."]}}